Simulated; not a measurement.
{"formula": "TaSe2", "space_group": "C2/m", "property": "optical response and colour of a metal", "method": {"name": "r²SCAN+rVV10", "program": "dft", "known_error": "In our tests on 21 metals, its reflectance near 633 nm missed the measured one by 4 percentage points in the median, but by 19 to 28 in copper, TiN and AuAl₂, and in an earlier test by 38 in VN."}, "notes": ["The spectrum is that of independent particles, without local fields or spin–orbit coupling. The free electrons' damping isn't calculated, but taken as 0.1 eV. The transitions between bands are smeared by 0.1 eV, and their lifetimes, which would smooth peaks and dips, are left out.", "A reflectance is a flat surface's at normal incidence, and the colour is that of its mirror reflection in daylight. They and ε are means over polarisations. The film is free-standing and has that mean ε, and the sunlight is AM1.5G. The sphere is far smaller than the wavelength, and a value for a range is a mean over photon energy. The dip is the lowest clear local minimum from 390 to 750 nm, and its place is only rough.", "Local fields would change ε most for light polarised perpendicular to its layers.", "The lowest plasmon is taken as the first energy at which ε₁ rises through zero with an ε₂ under 2, or under 5 if that zero is sharp. The strongest peak of energy loss can lie far higher. Over 8 eV ε₁ often grazes zero, so the plasmon can be many eV wide, and another zero could have counted. Its energy hasn't been tested against measurement."], "structure": {"cell": {"a": 13.831, "b": 3.485, "c": 8.798, "beta": 110.4}, "sites": [["Ta", "2a", 0, 0, 0], ["Ta", "4i", 0.3477, 0, 0.6943], ["Se", "4i", 0.017, 0, 0.3079], ["Se", "4i", 0.3009, 0, 0.3688], ["Se", "4i", 0.356, 0, 0.9834]], "relaxed_in": "r²SCAN+rVV10", "starting_structure": "a calculated one from the Alexandria database"}, "values": {"unscreened_plasma_energy_of_free_electrons_eV": 2.73, "least_unscreened_plasma_energy_over_polarisations_eV": 1.45, "polarisation_of_plasmon_and_onset": "in the direction in which the crystal conducts best", "lowest_plasmon_eV": 20.94, "interband_onset_eV": null, "reflectance_percent": {"450 nm": 25, "550 nm": 43, "633 nm": 47, "650 nm": 47}, "permittivity_at_633_nm": {"ε1": -1.0, "ε2": 12}, "dip_in_reflectance": {"wavelength_nm": 400, "reflectance_percent": 22}, "interband_ε2": {"0.5 eV": 16, "0.75 eV": 14, "1 eV": 15, "1.25 eV": 17, "1.5 eV": 20, "2 eV": 11, "3 eV": 3.7, "5 eV": 10}, "plasmonic_quality_−ε1/ε2_at_633_nm": 0.09, "colour_CIELAB": {"L*": 72, "a*": -4, "b*": 21, "C*": 22}, "sunlight_absorbed_by_an_opaque_piece_percent": 57, "daylight_through_a_10_nm_film_percent": 49, "width_of_hyperbolic_range_eV": 0.0, "absorption_of_a_small_sphere_in_water_um2_per_um3": {"400 to 700 nm": 21, "700 to 1350 nm": 5.6}, "mean_interband_ε2_from_800_to_2500_nm": 16}, "measured": ["Measured on TaSe2 (P63/mmc): plasma energy 0.746 eV (single crystal, along c, polarised reflectivity).", "Measured on TaSe2 (P63/mmc): plasma energy 0.746 eV (along c, from the spectral weight below 2,000 cm⁻¹, by infrared reflectivity, on a single crystal)."], "ground_state": {"method": "r²SCAN+rVV10", "program": "dft", "energy_above_hull_meV_per_atom": 20, "magnetic_order": "none"}, "notes_on_the_results": {"notes": ["The free electrons' plasma energy is 2.73 eV (4.2 along b, 1.7 at 34° from a and 1.4 at 14° from c). The plasmon is given for light polarised in the direction in which the crystal conducts best. That polarisation's ε₁ first rises through zero at 2.63 eV, but with an ε₂ of 4.8 that is too damped to count as a plasmon. With such a loss a zero counts only if its width is under a fifth of its energy, and this one's width is 1.09 eV. The lowest zero that is sharp, or has little loss, is the plasmon at 20.94 eV.", "Up to 8 eV, the mean ε₂ of the transitions between bands has local peaks of 21 at 1.5 eV and 10 at 5.1 eV. For light polarised in the direction in which the crystal conducts best, the ε₂ of the transitions between bands is already over 1 at 0.3 eV, the lowest energy that is looked at, so no onset is given. A clear window, in which it stays under 1 just above the plasmon, is looked for only where the plasmon lies under 5 eV.", "At 633 nm, by axis, ε is −5.1 + 9.1i along b, −4.9 + 22i at 46° from c and 6.9 + 3.9i at 26° from a. Depending on the polarisation, the reflectance runs from 24 to 60%, a contrast of 36 points.", "Between 0.5 and 5 eV, a small sphere of it in water absorbs with its most prominent peak at 2.52 eV, where its cross-section for each volume is 34 μm² per μm³ and ε is −2.8 + 4.9i for the polarisation that absorbs most. The sphere's plasmon needs ε₁ near −3.5 and a small ε₂.", "From 0.34 eV to 2.70 eV, ε₁ is negative for one polarisation and positive for another, and that is the widest of several such stretches. But to count as hyperbolic it has to be larger in size than ε₂ in both, and no such range is 0.05 eV wide. Within that stretch it comes nearest at 2.36 eV, where ε is −6.8 + 7.1i at 45° from c and 7.1 + 3.2i at 25° from a.", "The remaining notes are on the crystal's structure and ground state.", "The crystal lies 20 meV per atom above another structure of this formula, a measured one (COD 2310532) in space group P6_3/mmc."]}, "run_times": {"this_property": ["r²SCAN+rVV10 single point with independent-particle optics (9 atoms, 300 k-points, 150-point k-mesh for the optics, 141 bands, k·p interpolation between the k-points): 82 s on 16 vCPUs (Intel Xeon)."]}}